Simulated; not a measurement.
{"formula": "LiZn(CO3)(OH)", "space_group": "Pmn2_1", "property": "point defect", "of": {"defect": "interstitial Li"}, "method": {"name": "HSE06 supercell at one k-point, with the atoms held where r²SCAN left them after a search in PBEsol, and corrected for its size", "program": "VASP 6.6.1, with our DFT code for the band gap and the permittivities, and pydefect 0.10.1 for the correction"}, "notes": ["Charges from +1 to −1 were calculated, in a supercell of 96 atoms whose images lie 10.6 Å apart. There, at one mean-value k-point, away from Γ, VASP relaxed seven defect structures with PBEsol, and then, with r²SCAN, the best at each charge that the defect held. A relaxation stops, often at its first step in the second functional, once it is predicted to gain under 4 meV more in the first or 8 meV in the second, and that gain is counted. One that runs out of steps may have up to 50 meV left. The size correction (after Kumagai and Oba) uses a static permittivity of 4.6 to 7.7 by axis.", "Only its likeliest places were calculated, so a lower one may have been missed. Only the nearest neighbours are listed, so longer bonds may be left out.", "The remaining notes are on the crystal's structure and ground state.", "The gap in r²SCAN is typically 20 to 30% too narrow, by our tests."], "caution": "Some of these results are doubtful; see the notes after them.", "values": {"host_band_gap_eV": 5.92, "stable_charges": [1, 0], "further_charges_may_be_stable": true, "transition_levels": [{"charges": "+1/0", "above_valence_band_eV": null, "below_conduction_band_eV": null}]}, "structure": {"cell": {"a": 3.305, "b": 5.292, "c": 9.531}, "sites": [["Li", "2a", 0, 0.1668, 0], ["Zn", "2a", 0, 0.4295, 0.338], ["H", "2a", 0, 0.6283, 0.029], ["C", "2a", 0, 0.9413, 0.2715], ["O", "2a", 0, 0.1485, 0.1996], ["O", "2a", 0, 0.5258, 0.9436], ["O", "2a", 0, 0.728, 0.2079], ["O", "2a", 0, 0.9549, 0.4061]], "relaxed_in": "r²SCAN", "starting_structure": "a calculated one from the Open Quantum Materials Database"}, "ground_state": {"method": "r²SCAN", "program": "our DFT code", "energy_above_hull_meV_per_atom": 0, "magnetic_order": "none"}, "notes_on_the_results": {"notes": ["VASP then ran HSE06 on two of the defect's structures and on the perfect cell, with the atoms held. Those are the states that were stable in r²SCAN or might become so, and the hybrid hasn't tested any other charge. The valence-band top is the perfect cell's highest level, moved by r²SCAN's step from its k-point to the true top, and the gap of 5.9 eV is HSE06's by our DFT code.", "As the Fermi level rises through the gap, the defect's charge goes from +1 to 0. (+1/0) isn't settled: at a charge of 0, the study in r²SCAN, with self-interaction taken out, traps its electron, and the hybrid binds it less than that study does, and by under 0.6 eV if at all, on a structure from that study. It isn't known whether the defect can turn negative.", "Counting from the valence-band top, the study from r²SCAN's energies, in the same gap, has (+1/0) at 4.39 eV. That study's energy at a charge of 0 isn't plain r²SCAN's, whose self-interaction tends to spread a carrier. The trapped electron's energy is taken from its orbital, as calculated in the same structure without that carrier. Not all of that study's levels are settled.", "At a charge of +1, it has 5 O at 2.00 to 2.28 Å, 2 Li at 2.31 Å and 2 H at 2.40 Å.", "With self-interaction taken out, the study in r²SCAN traps an electron 1.53 eV from the conduction-band bottom, at a charge of 0. Methods can differ by half an eV or more on such a carrier, even on one structure.", "These further numbers aren't settled. A state at a charge of 0 isn't counted, since a carrier is bound less than in r²SCAN with its self-interaction taken out. If it is counted, then by HSE06's own states, at +1 and 0, (+1/0) lies 0.33 eV below the conduction-band bottom.", "No starting structure put a second electron into the first one's distortion, so a state with two may lie lower than any here, which would deepen its level or add one.", "HSE06 often makes so wide a gap too narrow, by a few tenths of an eV or, in the widest, by over 2 eV, so levels may lie further from one edge or both than is given, and one just inside the true gap may be missed."], "on_the_method": {"known_error": "This sort of defect wasn't checked systematically, but donors' levels deeper than 0.1 eV were 0.3 eV from measured ones on average, and anion vacancies' 0.5 eV."}}, "run_times": {"this_property": ["Our DFT code, r²SCAN single point (16 atoms, 60 k-points): 9 s on 4 vCPUs (Intel Xeon).", "Our DFT code, HSE06 single point with band energies (16 atoms, 30 k-points, bands at 3 k-points): 36 s on 16 vCPUs (AMD EPYC).", "Our DFT code, r²SCAN single point with band energies (16 atoms, 150 k-points, bands at 4 k-points): 14 s on 4 vCPUs (Intel Xeon).", "Our DFT code, r²SCAN DFPT Γ-point phonons, permittivity and Born charges with their ground state (16 atoms, 60 k-points, further k-points of its own for the field's response): 35 s on 16 vCPUs (AMD EPYC).", "pydefect, finite-size charge corrections, 13 runs: 2 to 3 s each on 4 vCPUs, summing to 35 s.", "Its runs, timed or not, include those on the perfect crystal, and the semilocal search for the defect's structures."]}}